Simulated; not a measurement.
{"formula": "Mg5Ga6", "space_group": "P6_3/mcm", "property": "Bader charges", "method": {"name": "r²SCAN, with Bader's analysis of the density", "program": "our DFT code", "known_error": "In our tests on over 100 crystals, our DFT code's and VASP's mean charges of an element differed by 0.01 e in the median, and by about 0.3 e at most, in perchlorates, where our DFT code's match a calculation with all the electrons."}, "notes": ["A Bader charge is not an oxidation state: in a salt it's usually smaller, and in an alloy it also counts how the atoms share the space.", "Our own script averages the atoms' charges, and gives any maximum of the density on a bond between two like atoms of a non-metal or metalloid to those atoms.", "Electrons between the atoms, as in an electride, count as an atom's unless the density has a maximum there."], "caution": "The crystal's structure or ground state is in some doubt; see the notes after the results.", "values": {"mean_charges_e": {"Mg": 1.49, "Ga": -1.24}, "mean_basin_volumes_Å3": {"Mg": 7.6, "Ga": 29.1}}, "structure": {"cell": {"a": 6.567, "c": 11.379}, "sites": [["Mg", "4d", "1/3", "2/3", 0], ["Mg", "6g", 0.4259, 0, 0.25], ["Ga", "12k", 0.2304, 0, 0.6071]], "relaxed_in": "r²SCAN", "starting_structure": "a guess, made by putting other elements into another crystal's structure, and relaxing or resizing it with learned potentials"}, "ground_state": {"method": "r²SCAN", "program": "our DFT code", "energy_above_hull_meV_per_atom": 68, "magnetic_order": "none"}, "notes_on_the_results": {"notes": ["The remaining notes are on the crystal's structure and ground state.", "Another structure of this formula, one from Alexandria in space group Cmmm, lies 36 meV per atom below the crystal."]}, "run_times": {"this_property": ["Our DFT code, r²SCAN single point with Bader charges (22 atoms, 320 k-points): 14 s on 16 vCPUs (Intel Xeon)."]}}